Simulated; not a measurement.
{"material": "amorphous Hf₅₄Si₂₅Al₂₁ oxynitride with 30% N", "family": "amorphous high-κ oxides", "design": {"base": "Hf", "second": "Al", "second_percent": 21, "third": "Si", "third_percent": 25, "fourth": null, "fourth_percent": 0, "nitrogen": 30}, "nominal_atomic_percent": {"Al": 7.93, "Hf": 20.39, "N": 18.67, "O": 43.56, "Si": 9.44}, "method": "The learned potential PET-MAD-S 1.6 cooled 6 melts of about 99 atoms (starting temperature 4000 to 4500 K) at 89 to 98 K/ps, with its pressure corrected to DFT's, to 45% of their starting temperature, and then to 300 K in a few ps. r²SCAN+rVV10 then relaxed each glass's atoms and volume at 0 K. Springs kept the hot anions from pairing. So fast a quench leaves more disorder than a real glass has, and the composition may really crystallise or unmix. VASP then calculated the cells in r²SCAN+rVV10 at one k-point, without spin. A learned potential proposes how the ions follow a strain or a field, and directions in which it slides are pinned. That can leave one cell's modulus a fifth too high. The moduli are Voigt's averages, an upper bound. Neighbours are counted within 1.32 times the cation's usual distance to its three nearest anions, and their means are over the cations. The mean bond length averages each kind of bond's median. The formation energy is from the elements' crystals and molecules, with no correction. The electrons' responses are plain r²SCAN's. The spectrum is of independent electrons on a finer mesh, with the empty bands raised by HSE06's shift. Tauc's line is fitted where α is 30,000 to 200,000 per cm, and no gap is given where it ends well below the cells' lowest transitions. The index is at 633 nm, from ε∞ in a finite field, with that spectrum's dispersion.", "check_against_measurements": {"summary": "Against measurements on dense films and bulk glasses of oxides and oxynitrides, this method's mean error, and its root-mean-square error in a change, were: density 1% low and 5% (45 cases); Young's modulus 18% low and 21% (29 cases); index 1% high and 3% (34 cases); dielectric constant κ 3% low and 37% (76 cases); Tauc gap 13% low and 23% (31 cases, and 1 with no value). Over amorphous materials of all sorts, they were 1% high and 2% for 50 bond lengths, and 1% high and 13% for 53 coordination numbers. No formation energy or thermal conductivity was compared.", "properties": {"density": {"bar": "met", "least_change_taken_as_resolved": "12%"}, "Young's modulus": {"bar": "missed, with an error in a change of 21% (23% among films), against a bar of 11% and 64% for predicting no change", "least_change_taken_as_resolved": "26%"}, "refractive index": {"bar": "missed, with an error in a change of 4.1% among films, against a bar of 3.5% and 19% for predicting no change", "least_change_taken_as_resolved": "7%"}, "dielectric constant κ": {"bar": "missed, with an error in a change of 37% (45% among films), against a bar of 15% and 90% for predicting no change", "least_change_taken_as_resolved": "57%"}, "Tauc gap": {"bar": "missed, with an error in a change of 23%, against a bar of 9% and 39% for predicting no change", "least_change_taken_as_resolved": "26%"}, "mean bond length": {"bar": "missed, with an error in a change of 2.7% among films, against a bar of 2% and 22% for predicting no change", "least_change_taken_as_resolved": "4%"}, "mean coordination number": {"bar": "missed, with an error in a change of 13% (15% among films), against a bar of 10% and 69% for predicting no change", "least_change_taken_as_resolved": "17%"}}}, "density_g_per_cm3": {"mean": 7.078, "standard_error": 0.048, "cells": 6}, "youngs_modulus_gpa": {"mean": 156.812, "standard_error": 4.092, "cells": 6}, "refractive_index": {"mean": 2.087, "standard_error": 0.004, "cells": 4}, "static_dielectric_constant": {"mean": 15.365, "standard_error": 0.835, "cells": 4}, "tauc_gap_ev": {"mean": 4.189, "standard_error": 0.013, "cells": 4}, "mean_coordination": {"mean": 5.262, "standard_error": 0.037, "cells": 6}, "mean_bond_length_angstrom": {"mean": 1.995, "standard_error": 0.003, "cells": 6}, "formation_energy_ev_per_atom": {"mean": -2.798, "standard_error": 0.011, "cells": 6}, "neighbours": {"Al": {"N": {"number": 1.106, "median_distance_angstrom": 1.874}, "O": {"number": 3.319, "median_distance_angstrom": 1.814}}, "Hf": {"N": {"number": 2.131, "median_distance_angstrom": 2.142}, "O": {"number": 4.025, "median_distance_angstrom": 2.133}}, "N": {"Al": {"number": 0.468, "median_distance_angstrom": 1.874}, "Hf": {"number": 2.342, "median_distance_angstrom": 2.142}, "Si": {"number": 0.802, "median_distance_angstrom": 1.708}}, "O": {"Al": {"number": 0.6, "median_distance_angstrom": 1.814}, "Hf": {"number": 1.888, "median_distance_angstrom": 2.133}, "Si": {"number": 0.523, "median_distance_angstrom": 1.657}}, "Si": {"N": {"number": 1.589, "median_distance_angstrom": 1.708}, "O": {"number": 2.429, "median_distance_angstrom": 1.657}}}, "spectrum": {"note": "Near and below the gap it includes the defect states that so fast a quench leaves.", "photon_energy_ev": [3.2, 3.7, 4.2, 4.7, 5.2, 5.7, 6.2, 6.7, 7.2], "epsilon_2": [0.0, 0.0, 0.107, 0.338, 1.054, 2.058, 2.82, 3.373, 3.844]}, "notes_on_the_results": {"remarks": ["HSE06's highest filled and lowest empty levels at Γ, which may be a defect's, lie 4.08, 4.17, 4.00, 4.17 eV apart in the cells. It puts the six levels on each side of the gap 0.90 eV further apart, on average, than r²SCAN does.", "Tauc's line is fitted to the cells' mean r²SCAN spectrum of independent electrons, raised by that much, where α is 30,000 to 200,000 cm⁻¹. α first reaches 10,000 cm⁻¹ at 4.25 eV and 100,000 cm⁻¹ at 5.15 eV.", "The cells' own indices are 2.080, 2.095, 2.079, 2.095, and those cells' mean density is 7.031 g/cm³."]}, "run_times": ["melt and quench on the learned potential PET-MAD-S 1.6, 6 runs (98 to 103 atoms): 5,179 to 8,609 s each on 4 vCPUs (AMD EPYC).", "r²SCAN+rVV10 relaxation in VASP, 6 runs (98 to 103 atoms): 268 to 885 s each on 16 vCPUs (AMD EPYC, Intel Xeon).", "r²SCAN response to a field in VASP, 4 runs (98 to 103 atoms): 698 to 1,899 s each on 16 vCPUs (AMD EPYC, Intel Xeon).", "r²SCAN+rVV10 force constants in VASP, 4 runs (98 to 103 atoms): 442 to 910 s each on 16 vCPUs (Intel Xeon).", "r²SCAN+rVV10 elastic constants in VASP, 6 runs (98 to 103 atoms): 672 to 1,447 s each on 16 vCPUs (AMD EPYC, Intel Xeon).", "HSE06 levels in VASP, 4 runs (98 to 103 atoms): 127 to 196 s each on 16 vCPUs (AMD EPYC, Intel Xeon).", "r²SCAN optical spectrum in VASP, 4 runs (98 to 103 atoms): 442 to 568 s each on 16 vCPUs (AMD EPYC, Intel Xeon)."]}